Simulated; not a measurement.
{"material": "amorphous In₅₉Si₂₉Sn₁₂ oxide", "family": "amorphous oxide semiconductors", "design": {"base": "In", "second": "Sn", "second_percent": 12, "third": "Si", "third_percent": 29, "fourth": null, "fourth_percent": 0}, "nominal_atomic_percent": {"In": 21.81, "O": 63.03, "Si": 10.72, "Sn": 4.44}, "method": "One cell of this glass, which learned potentials quenched from the melt and DFT then relaxed. One cell's values scatter about the glass's. Springs kept the hot anions from pairing. So fast a quench leaves more disorder than a real glass has, and the composition may really crystallise or unmix. VASP then calculated the cells in r²SCAN+rVV10 at one k-point, without spin. A cell counts as relaxed if no force is over 0.15 eV/Å. A learned potential proposes how the ions follow a strain or a field, and directions in which it slides are pinned. That can leave one cell's modulus a fifth too high. The moduli are Voigt's averages, an upper bound. Neighbours are counted within 1.32 times the cation's usual distance to its three nearest anions, and their means are over the cations. The mean bond length averages each kind of bond's median. The formation energy is from the elements' crystals and molecules, whose runs had their own cutoff and k-meshes, with no correction. The electrons' responses are plain r²SCAN's. ε∞ is from our DFT code, by perturbation theory on a 3×3×3 mesh, with the cells as VASP had relaxed them. The ions' part of κ is VASP's, with Born charges from a finite field at one k-point. The spectrum is VASP's, of independent electrons on a 3×3×3 mesh, with the empty bands raised by HSE06's shift. Tauc's line is fitted where α is 30,000 to 200,000 per cm, and no gap is given where it ends well below the cells' lowest transitions. The index is at 633 nm, from our DFT code's ε∞, with that spectrum's dispersion.", "check_against_measurements": {"summary": "Against measurements on dense films and bulk glasses of oxides and oxynitrides, this method's mean error, and its root-mean-square error in a change, were: density 1% low and 5% (45 cases); Young's modulus 18% low and 21% (29 cases); index 1% high and 3% (34 cases); dielectric constant κ 3% low and 37% (76 cases); Tauc gap 13% low and 23% (31 cases, and 1 with no value). Over amorphous materials of all sorts, they were 1% high and 2% for 50 bond lengths, and 1% high and 13% for 53 coordination numbers. No formation energy or thermal conductivity was compared. Those cases had ε∞ from VASP's finite field at one k-point, so the index and κ with our DFT code's ε∞ haven't been compared with measurements.", "properties": {"density": {"bar": "met", "least_change_taken_as_resolved": "12%"}, "Young's modulus": {"bar": "missed, with an error in a change of 21% (23% among films), against a bar of 11% and 64% for predicting no change", "least_change_taken_as_resolved": "26%"}, "refractive index": {"bar": "missed, with an error in a change of 4.1% among films, against a bar of 3.5% and 19% for predicting no change", "least_change_taken_as_resolved": "7%"}, "dielectric constant κ": {"bar": "missed, with an error in a change of 37% (45% among films), against a bar of 15% and 90% for predicting no change", "least_change_taken_as_resolved": "57%"}, "mean bond length": {"bar": "missed, with an error in a change of 2.7% among films, against a bar of 2% and 22% for predicting no change", "least_change_taken_as_resolved": "4%"}, "mean coordination number": {"bar": "missed, with an error in a change of 13% (15% among films), against a bar of 10% and 69% for predicting no change", "least_change_taken_as_resolved": "17%"}}}, "atoms_in_the_cell": {"In": 22, "O": 65, "Si": 11, "Sn": 5}, "density_g_per_cm3": 5.652, "youngs_modulus_gpa": 103.93, "mean_coordination": 5.368, "mean_bond_length_angstrom": 2.04, "formation_energy_ev_per_atom": -2.151, "static_dielectric_constant": 12.984, "refractive_index": 1.954, "bulk_modulus_gpa": 98.385, "shear_modulus_gpa": 39.25, "electronic_dielectric_constant": 3.687, "hse06_gap_between_levels_at_gamma_ev": 3.069, "failures": [], "structure_from_the_learned_potential": {"cubic_cell_side_angstrom": 10.99, "positions_angstrom": {"In": [[6.125, 0.26, 7.809], [7.509, 10.722, 10.881], [3.025, 6.054, 0.342], [3.819, 7.739, 2.831], [8.177, 0.151, 5.01], [10.713, 7.162, 8.855], [8.276, 5.843, 6.467], [10.436, 4.955, 0.514], [0.368, 9.095, 6.161], [5.212, 0.966, 2.367], [10.949, 10.684, 9.67], [9.305, 3.913, 3.807], [7.394, 3.379, 0.835], [2.92, 8.915, 8.242], [2.062, 2.39, 0.155], [10.049, 9.641, 1.77], [5.881, 8.595, 5.748], [8.363, 2.716, 8.422], [5.072, 3.501, 9.014], [4.39, 5.204, 6.045], [3.492, 10.539, 5.081], [6.906, 5.955, 3.627]], "O": [[7.483, 9.981, 8.943], [5.291, 10.61, 6.077], [6.803, 1.426, 3.82], [2.244, 6.447, 2.327], [1.392, 8.921, 9.905], [1.078, 9.428, 1.518], [5.498, 2.959, 1.766], [1.408, 4.238, 1.069], [9.494, 9.965, 10.812], [10.292, 5.764, 7.232], [1.399, 0.634, 8.654], [2.185, 9.977, 6.601], [10.25, 10.528, 5.239], [0.277, 7.394, 4.797], [3.171, 4.362, 9.93], [3.954, 8.493, 4.714], [7.816, 9.477, 6.536], [8.234, 7.379, 8.066], [8.408, 1.51, 0.686], [7.728, 4.136, 5.232], [0.178, 4.622, 4.716], [1.892, 0.403, 3.999], [1.255, 7.577, 7.369], [3.783, 1.896, 9.974], [6.28, 4.469, 10.452], [3.23, 3.604, 3.006], [9.489, 8.22, 2.986], [8.887, 6.282, 4.477], [4.836, 8.066, 7.58], [4.06, 1.521, 4.179], [7.157, 9.449, 4.182], [1.054, 3.173, 8.967], [3.324, 8.199, 0.824], [0.97, 5.697, 9.829], [3.026, 1.439, 1.785], [2.253, 4.953, 7.462], [5.396, 4.387, 4.041], [2.659, 5.614, 4.95], [0.88, 2.085, 6.428], [9.98, 3.192, 1.873], [8.893, 4.011, 10.344], [10.038, 9.208, 8.094], [4.452, 10.494, 8.918], [5.519, 0.344, 0.262], [10.639, 5.835, 2.54], [9.419, 6.609, 10.464], [4.998, 3.244, 6.666], [6.259, 6.514, 5.597], [9.397, 2.03, 4.718], [3.523, 7.129, 9.485], [1.192, 2.631, 3.51], [7.696, 4.628, 8.03], [6.219, 7.108, 9.781], [10.023, 1.544, 8.353], [2.91, 10.65, 10.986], [5.053, 9.93, 2.634], [0.141, 1.433, 0.207], [6.558, 1.895, 9.123], [4.625, 5.498, 1.722], [5.02, 5.472, 8.043], [7.416, 1.5, 6.592], [7.57, 9.669, 1.635], [6.036, 7.602, 2.7], [10.12, 0.59, 2.543], [7.905, 4.708, 2.345]], "Si": [[8.377, 9.007, 7.961], [4.698, 4.14, 2.556], [2.163, 9.252, 0.386], [2.66, 1.861, 3.314], [0.612, 1.88, 7.987], [4.972, 6.937, 8.768], [1.859, 4.609, 8.973], [6.507, 9.179, 2.729], [9.954, 1.663, 1.334], [10.142, 6.962, 3.654], [4.196, 0.342, 10.281]], "Sn": [[6.323, 2.698, 5.279], [1.515, 4.777, 3.157], [0.192, 1.256, 4.697], [7.709, 5.761, 9.716], [0.996, 5.858, 6.13]]}}, "structure_relaxed_by_dft": {"cubic_cell_side_angstrom": 10.949, "positions_angstrom": {"In": [[6.088, 0.268, 7.793], [7.464, 10.714, 10.816], [3.024, 6.04, 0.332], [3.778, 7.729, 2.833], [8.148, 0.145, 4.996], [10.719, 7.162, 8.85], [8.239, 5.812, 6.448], [10.407, 4.937, 0.506], [0.373, 9.068, 6.131], [5.199, 0.955, 2.353], [10.898, 10.652, 9.627], [9.26, 3.895, 3.809], [7.377, 3.37, 0.82], [2.912, 8.897, 8.207], [2.049, 2.369, 0.153], [9.959, 9.604, 1.771], [5.862, 8.565, 5.731], [8.347, 2.693, 8.374], [5.069, 3.482, 8.983], [4.37, 5.191, 6.037], [3.481, 10.505, 5.067], [6.869, 5.943, 3.602]], "O": [[7.439, 9.934, 8.9], [5.281, 10.592, 6.046], [6.784, 1.408, 3.797], [2.229, 6.43, 2.299], [1.355, 8.857, 9.865], [1.027, 9.343, 1.521], [5.491, 2.943, 1.749], [1.408, 4.211, 1.049], [9.438, 9.93, 10.762], [10.266, 5.769, 7.215], [1.433, 0.638, 8.65], [2.168, 9.978, 6.585], [10.207, 10.474, 5.199], [0.272, 7.388, 4.751], [3.193, 4.352, 9.88], [3.917, 8.448, 4.73], [7.807, 9.424, 6.496], [8.184, 7.334, 8.046], [8.378, 1.503, 0.702], [7.68, 4.098, 5.23], [0.182, 4.61, 4.702], [1.897, 0.394, 3.966], [1.282, 7.557, 7.324], [3.771, 1.89, 9.934], [6.258, 4.467, 10.417], [3.219, 3.587, 2.97], [9.374, 8.151, 2.94], [8.86, 6.226, 4.464], [4.836, 8.059, 7.558], [4.056, 1.537, 4.183], [7.123, 9.413, 4.166], [1.059, 3.17, 8.917], [3.32, 8.194, 0.82], [0.999, 5.686, 9.791], [3.037, 1.423, 1.772], [2.269, 4.941, 7.412], [5.37, 4.356, 4.033], [2.664, 5.61, 4.907], [0.914, 2.057, 6.384], [9.949, 3.185, 1.881], [8.887, 3.988, 10.296], [10.003, 9.167, 8.07], [4.417, 10.442, 8.887], [5.467, 0.306, 0.274], [10.609, 5.814, 2.514], [9.398, 6.596, 10.439], [4.96, 3.214, 6.671], [6.237, 6.488, 5.573], [9.361, 2.024, 4.725], [3.507, 7.112, 9.446], [1.191, 2.622, 3.491], [7.668, 4.599, 8.007], [6.199, 7.106, 9.783], [10.01, 1.516, 8.312], [2.838, 10.618, 10.931], [4.994, 9.889, 2.662], [0.141, 1.413, 0.215], [6.571, 1.861, 9.149], [4.616, 5.488, 1.715], [5.035, 5.467, 8.015], [7.387, 1.494, 6.583], [7.513, 9.68, 1.628], [5.992, 7.577, 2.675], [10.093, 0.585, 2.559], [7.874, 4.698, 2.331]], "Si": [[8.344, 8.96, 7.932], [4.69, 4.123, 2.538], [2.122, 9.205, 0.388], [2.66, 1.857, 3.299], [0.645, 1.865, 7.946], [4.969, 6.929, 8.747], [1.881, 4.596, 8.927], [6.464, 9.151, 2.718], [9.922, 1.657, 1.345], [10.09, 6.931, 3.624], [4.15, 0.33, 10.249]], "Sn": [[6.268, 2.667, 5.259], [1.514, 4.759, 3.136], [0.19, 1.242, 4.661], [7.686, 5.756, 9.679], [1.001, 5.855, 6.093]]}}, "run_times": ["r²SCAN response to a field in our DFT code, 4 runs (100 to 103 atoms): 27 to 30 s each on one H100."]}